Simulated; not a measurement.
{"property": "adsorption energy", "adsorbate": "TiCl4", "adsorbate_name": "titanium tetrachloride", "adsorbate_formula": "Cl4Ti", "surface": "Ir(111), with a quarter layer of O in fcc hollows (2×2)", "series": ["Adsorption of compounds of Ti on Ir(111), with a quarter layer of O in fcc hollows (2×2), changing the ligands", "Adsorption of the compounds MCl4 on Ir(111), with a quarter layer of O in fcc hollows (2×2), changing the central atom M", "Adsorption of TiCl4 on metals with adsorbed O, changing the metal, with its usual cover of O"], "definition": "The energy of the slab with one adsorbate, less those of the relaxed clean slab and the free adsorbate, so that a negative one means binding. It has no zero-point, thermal or spin–orbit term.", "method": "Plane-wave PAW DFT, with a dipole correction and Gaussian smearing of 0.2 eV, extrapolated to none. r²SCAN+rVV10 relaxed the slabs at a cutoff of 570 eV with a shifted 2×2 mesh, and their energies are single points with a shifted 3×3 mesh. rev-vdW-DF2 and vdW-DF2 each relaxed the lowest structure and its references again, with no search of its own (so a looser form may be lower in it) and with the slab scaled to its own lattice, at 510 eV (570 for vdW-DF2). The free adsorbate is in a box, at Γ with 0.01 eV of smearing. The DFT code's cutoffs are the middle of a smooth edge, and its single points have its search for lower electronic states. The slab's runs have no spin, and that with the adsorbate was tested for a magnetic state.", "slab": "The slab was cut from the bulk crystal, with 4 atomic layers. The lowest 2 are held at the bulk's places. Its cell has 64 Ir and 4 O, and one adsorbate on one side, which is 0.98 per nm².", "search": "The learned potential PET-MAD with D3 and another learned potential proposed poses from 208 starts and 48 further moves. DFT took a few steps in 10 trials, and went on to relax 5. The search was for the whole molecule, and didn't look for its reactions, whose products may lie much lower. Whichever whole structure was lowest was relaxed further, with a tolerance of 0.005 eV/Å. DFT also started from the structure that was found for TiBr4 on the same slab, with Cl in place of Br. Starts were put in contact, so a barrier may lie between the gas and a structure here.", "known_errors": "This sort of face wasn't checked against measurements. On others r²SCAN+rVV10 mostly bound small adsorbates too strongly, with mean errors of 23% for atoms, radicals and CO on bare metals, 31% for other molecules there and 41% on bare conducting compounds. Against the RPA on its own structures, on Cu, Ru, Mo and TiN, r²SCAN+rVV10 bound molecules more strongly by 0.42 eV on average (44%, in 38 cases), and atoms and radicals by 0.45 eV (12%, in 17). rev-vdW-DF2 did so by 21% and 13%. In 70 random cases, two searches that were at least as thorough as this one differed by over 0.05 eV in five (by up to 1.2 eV, or about 50%), and in a sixth only one of them found a minimum with the molecule whole. So a lower structure is missed in a few per cent or more. In 25 cases, 1.3 to 2 times the area moved the energy by 0.02 eV on average (1%), and 0.19 at most. On ten metallic faces two more held layers moved CO's and O's energies by 0.06 eV on average (2%), and by 0.13 at most. ", "notes": ["This structure is in effect an addition, in which the metal has largely pulled an O out of the surface."], "adsorption_energy_eV": {"r²SCAN+rVV10": -2.62, "rev-vdW-DF2": -2.21, "vdW-DF2": -1.26}, "agreement": "The 3 functionals agree on the sign. They span 1.36 eV, or 52% of r²SCAN+rVV10's value.", "in_r²SCAN+rVV10": {"geometry": {"about": "A bond here is a distance within 0.4 Å of the sum of two covalent radii, or 0.3 Å with H.", "binding": "Its Ti is bonded to 1 O of the surface; 3 of its Cl are each bonded to 1 Ir of the surface. Within the slab 2 Ir–O bonds opened.", "bonds_to_the_surface": {"adsorbate Ti (which had bonds to 4 Cl) to surface O (which had bonds to 3 Ir)": {"ang": [1.71], "bond_index_ICOBI": [1.42]}, "adsorbate Cl (which had bonds to 1 Ti) to surface Ir": {"ang": [2.4], "bond_index_ICOBI": [0.36]}, "adsorbate Cl (which had bonds to 1 Ti) to surface Ir (which had 1 O among its neighbours)": {"ang": [2.43, 2.44], "bond_index_ICOBI": [0.34, 0.32]}}, "height_of_its_lowest_Cl_over_the_outermost_O_ang": 0.93, "its_most_changed_bonds_free_and_adsorbed_ang": {"Ti–Cl": [[2.172, 2.451], [2.172, 2.446], [2.172, 2.401], [2.172, 2.189]]}, "largest_move_in_the_slab_but_for_H_ang": {"O": 2.07}, "shortest_distance_to_its_periodic_images_ang": 7.05}, "parts_of_the_energy_eV": {"straining_the_slab": 2.27, "straining_the_adsorbate": 2.54, "joining_the_two_in_those_shapes": -7.43}, "rVV10's_term_within_the_whole_eV": -0.79, "bader_charges_e": {"net_on_the_adsorbate's_atoms": 0.05, "at_its_closest_bonds_before_and_after": {"adsorbate Ti (which had bonds to 4 Cl)": [2.03, 2.05], "surface O (which had bonds to 3 Ir)": [-0.83, -0.92], "surface Ir": [-0.06, 0.1], "adsorbate Cl (which had bonds to 1 Ti)": [-0.51, -0.48]}}, "dipole_of_the_free_adsorbate_debye": 0.0, "work_function_clean_and_covered_eV": [5.76, 5.93], "d_band_centre_of_the_clean_site_from_the_fermi_level_eV": {"Ir": -2.27}, "vibrations": {"about": "Harmonic and unscaled. The slab is fixed but for atoms bonded to the adsorbate (unless 6.5 or more times as heavy as their partner), so some modes are partly the slab's. The zero-point change is with all of it fixed. The adsorbed list has only modes with over 12% of their kinetic energy on the adsorbate, so it may lack the Ti–O stretching against the surface, in which mostly the slab's lighter atom moves. Modes against the surface are rough, and those under 100 cm⁻¹ aren't listed.", "free_per_cm": [505, 502, 502, 384, 133, 133, 133, 113, 113], "adsorbed_per_cm": [793, 480, 456, 289, 287, 262, 253, 233, 232, 221, 166, 163, 125, 124, 119, 108], "change_of_zero_point_energy_on_adsorption_eV": 0.04}, "other_relaxed_structures": [{"binding": "Its Ti is bonded to 1 O of the surface; 2 of its Cl are each bonded to 1 Ir of the surface.", "closest_bonds": ["adsorbate Ti (which had bonds to 4 Cl) to surface O (which had bonds to 3 Ir), 1.97 Å", "adsorbate Cl (which had bonds to 1 Ti) to surface Ir, 2.40 Å"], "energy_from_the_same_zero_eV": -2.24}], "structure": {"about": "In Å, from the slab's nearest atom, with z along the outward normal.", "cell_ang": [[10.844, 0.0, 0.0], [-5.422, 9.391, 0.0], [0.0, 0.0, 29.0]], "adsorbate": ["Ti 1.50 -0.01 0.83", "Cl 1.68 -2.43 0.48", "Cl 1.17 -0.01 3.00", "Cl 3.86 -0.04 0.40", "Cl 1.73 2.40 0.47"], "nearest_atoms_of_the_slab": ["O 0.00 0.00 0.00", "Ir 1.77 2.35 -1.93", "Ir 1.76 -2.37 -1.95", "Ir 3.19 0.01 -1.95", "Ir 0.35 0.01 -1.98", "Ir 5.85 0.04 -1.99", "O -0.93 3.94 -0.71", "O 4.46 3.94 -0.70", "Ir 4.48 -2.34 -2.02", "Ir 4.52 2.35 -1.98", "Ir 0.44 -4.69 -1.97", "O 7.20 -0.79 -0.71", "Ir 3.09 -4.68 -1.96", "Ir 0.46 4.75 -1.95", "Ir 3.07 4.75 -1.94", "Ir -0.95 -2.35 -2.03", "Ir -0.99 2.34 -1.98"]}}, "as_the_other_functionals_relaxed_it": {"rev-vdW-DF2": {"lattice_longer_by_percent": 0.6, "bond_from_its_Ti_to_O_ang": 1.72}, "vdW-DF2": {"lattice_longer_by_percent": 4.0, "bond_from_its_Ti_to_O_ang": 1.74}}, "orbital_levels_from_the_vacuum_eV": {"about": "An empty level within 1.2 eV of the vacuum is left out.", "r²SCAN+rVV10": {"free_adsorbate": {"highest_filled": -8.6, "lowest_empty": -4.53}}}, "runs_below": "They are those on the slab with its adsorbate, and any that ran out of memory. The references' had like inputs, and are left out with their warnings. The first steps were stopped after six on purpose, which the DFT code can call a failure.", "run_times": ["relaxations with a learned potential, and not DFT (73 atoms): 14 s on one shared H100.", "search for poses with the learned potential PET-MAD-S 1.6.0 and D3 (73 atoms): 582 s on 16 vCPUs (Intel Xeon).", "r²SCAN+rVV10 first steps from several poses in the DFT code, 3 runs (73 atoms): 212 to 709 s each on 8 vCPUs (AMD EPYC).", "r²SCAN+rVV10 relaxation, 4 runs (73 atoms): 191 to 384 s each on 8 vCPUs (AMD EPYC, AMD EPYC 9755).", "r²SCAN+rVV10 forces at displaced structures, for vibrations, in the DFT code (73 atoms): 7,675 s on 8 vCPUs (AMD EPYC 9755).", "r²SCAN+rVV10 single point (73 atoms): 3,396 s on 16 vCPUs (AMD EPYC 9755).", "r²SCAN+rVV10 single point (73 atoms): 641 s on 8 vCPUs (AMD EPYC 9755).", "rev-vdW-DF2 relaxation (73 atoms): 198 s on 8 vCPUs (AMD EPYC 9755).", "rev-vdW-DF2 single point (73 atoms): 158 s on 8 vCPUs (AMD EPYC 9755).", "vdW-DF2 relaxation (73 atoms): 295 s on 8 vCPUs (AMD EPYC 9755).", "vdW-DF2 single point (73 atoms): 164 s on 16 vCPUs (AMD EPYC 9755)."]}